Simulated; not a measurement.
{"formula": "Hf2ZrC2", "space_group": "R-3m", "property": "relaxed structure and formation energy", "method": {"name": "r²SCAN", "program": "dft", "known_error": "On alloys and other crystals with few anions or none in our tests, it missed measured formation enthalpies by 0.05 eV per atom and volumes by 1.5% on average. Its competing phases and elements may have used any of our builds. Put on one zero, their energies agreed within 0.13 meV per atom in nine of ten, but about one magnetic run in fifty ended in another state."}, "notes": ["A learned potential took the relaxation's first steps, and DFT finished it. No distortion of lower symmetry was looked for, except any that an order of spins or orbitals brings, so the crystal may be unstable against one.", "The values with spin–orbit coupling rest on a further run, with no atom moved. All the others leave it out.", "The hull is built from a list of measured and predicted phases of these elements, in the same method. Most of those were relaxed by a learned potential and then loosely by DFT, which in a few left the potential's cell as it was.", "In our tests the cohesive energies of 22 transition metals missed by 0.4 eV per atom on average, and a compound carries its elements' errors in proportion.", "The states at the Fermi level are averaged over about 0.1 eV.", "The formation energy is relative to hcp Hf, ω-Zr (lower in r²SCAN than its usual form) and graphite.", "Our list of phases has no other structure of this formula, so none was compared."], "structure": {"cell": {"a": 3.309, "c": 24.063}, "sites": [["Hf", "6c", 0, 0, 0.2257], ["Zr", "3a", 0, 0, 0], ["C", "6c", 0, 0, 0.3926]], "relaxed_in": "r²SCAN", "before_relaxation": {"source": "a calculated one from the Alexandria database", "space_group": "R-3m", "cell": {"a": 3.318, "c": 24.131}, "sites": [["Hf", "6c", 0, 0, 0.2258], ["Zr", "3a", 0, 0, 0], ["C", "6c", 0, 0, 0.3928]]}}, "values": {"formation_energy_eV_per_atom": -0.873, "energy_above_hull_meV_per_atom": 42, "cohesive_energy_eV_per_atom": 7.6, "band_gap_eV": 0.0, "states_at_fermi_level_per_eV_per_atom": 0.49, "unenhanced_sommerfeld_coefficient_mJ_per_K2_per_mol_of_atoms": 1.16, "density_g_per_cm3": 10.31, "volume_Å3_per_atom": 15.21, "magnetic_order": "none", "formation_energy_with_spin_orbit_eV_per_atom": -0.875, "band_gap_with_spin_orbit_eV": 0.0, "states_at_fermi_level_with_spin_orbit_per_eV_per_atom": 0.51, "dimensions_of_bonding": 3, "is_polar": false, "nearest_neighbours_Å": {"Hf–C": 2.24, "Zr–C": 2.38}, "neighbours": {"Hf": "3 C at 2.24 Å, 3 Zr at 3.22 Å and 9 Hf (6 at 3.31 and 3 at 3.42 Å)", "Zr": "6 C at 2.38 Å, 6 Hf at 3.22 Å and 6 Zr at 3.31 Å [ZrC₆ octahedron]", "C": "3 Hf at 2.24 Å and 3 Zr at 2.38 Å"}, "lowest_mixture_of_other_formulas": [{"formula": "Hf3C2", "space_group": "Fddd", "share_of_atoms": 0.667, "formation_energy_eV_per_atom": -0.929, "structure_is_from": "Alexandria"}, {"formula": "Zr3C2", "space_group": "Fddd", "share_of_atoms": 0.333, "formation_energy_eV_per_atom": -0.885, "structure_is_from": "OQMD"}], "energy_above_that_mixture_meV_per_atom": 42}, "notes_on_the_results": {"notes": ["Through its 3 C, Hf shares edges with 3 Zr, and corners with 6 Hf (Hf–C–Hf 95°) and 3 Zr. Through its 6 C, Zr shares edges with 6 Hf and 6 Zr, and corners with 6 Hf.", "No lower state came from starting with parallel or opposed spins. The relaxation ended with a net 0.15 μB in its cell of 5 atoms, which counts as only a trace, so the final run had no spin."]}, "run_times": {"relaxation_and_ground_state": ["The learned potential PET-MAD, first guess at the structure, which DFT may not use (5 atoms): 12 s on 4 vCPUs (Intel Xeon).", "r²SCAN single point, 9 runs: from 6 s (5 atoms, 121 k-points, spin-polarised) to 29 s (5 atoms, 512 k-points, spin-polarised, light settings) on 4 vCPUs (AMD EPYC), summing to 2.1 min.", "r²SCAN single point, 2 runs (10 atoms, 256 k-points, spin-polarised, light settings): 20 to 22 s each on 16 vCPUs (AMD EPYC).", "r²SCAN relaxation (5 atoms, 578 k-points, spin-polarised, 6 steps): 11 s on 16 vCPUs (AMD EPYC).", "r²SCAN single point with band energies (5 atoms, 722 k-points, bands at 319 k-points): 17 s on 4 vCPUs (AMD EPYC).", "r²SCAN single point with density of states (5 atoms, 432 k-points, 3,456-point k-mesh for the density of states): 10 s on 4 vCPUs (AMD EPYC).", "r²SCAN+SOC single point with density of states (5 atoms, 432 k-points, 3,456-point k-mesh for the density of states): 15 s on 16 vCPUs (AMD EPYC).", "Together these used 29 vCPU-minutes."]}}